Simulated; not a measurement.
{"formula": "Zn3In2Te6", "space_group": "R3", "property": "effective masses", "method": {"name": "r²SCAN+rVV10 without spin–orbit coupling or phonons, as the bare bands' conductivity masses, averaged over each edge's carriers at 300 K", "program": "The DFT code and BoltzTraP2 26.3.1", "known_error": "In our tests against HSE06 with spin–orbit coupling, r²SCAN's mean masses were 8% off for the electrons of 12 semiconductors and 13% off for the holes of nine, which were mostly too light."}, "notes": ["A carrier's mass is the harmonic mean over directions.", "The distance to the next band is the least at one k-point, among the states within 0.1 eV of the edge.", "Spin–orbit coupling on its heavy atoms can change the masses markedly.", "The remaining notes are on the crystal's structure and ground state.", "The gap in r²SCAN+rVV10 is typically 20 to 30% too narrow, by our tests.", "With spin–orbit coupling a gap in r²SCAN+rVV10 is usually too narrow, so it needn't be nearer the real one than the gap without."], "structure": {"cell": {"a": 7.488, "c": 21.419}, "sites": [["Zn", "9b", 0.0026, 0.3141, 0], ["In", "3a", 0, 0, 0.1635], ["In", "3a", 0, 0, 0.4965], ["Te", "3a", 0, 0, 0.2959], ["Te", "3a", 0, 0, 0.6279], ["Te", "3a", 0, 0, 0.949], ["Te", "9b", 0.0006, 0.296, 0.7892]], "relaxed_in": "r²SCAN+rVV10", "starting_structure": "a calculated one, made by putting other elements into a structure from the Materials Project or the Crystallography Open Database and relaxing it with the learned potential PET-OMat"}, "values": {"electron_mass_mₑ": 0.17, "electron_masses_by_direction_mₑ": {"in the ab plane": 0.14, "along c": 0.25}, "electron_density_of_states_mass_mₑ": 0.16, "effective_density_of_conduction_states_at_300_K_per_cm3": 1.6e+18, "conduction_bottom_at": "Γ", "distance_to_the_next_conduction_band_eV": 0.66, "hole_mass_mₑ": 0.92, "hole_masses_by_direction_mₑ": {"in the ab plane": 1.1, "along c": 0.72}, "hole_density_of_states_mass_mₑ": 1.7, "effective_density_of_valence_states_at_300_K_per_cm3": 5.7e+19, "valence_top_at": "Γ", "distance_to_the_next_valence_band_eV": 0.0}, "ground_state": {"method": "r²SCAN+rVV10", "program": "dft", "energy_above_hull_meV_per_atom": 19, "magnetic_order": "none"}, "notes_on_the_results": {"notes": ["Three bands meet at the valence top."]}, "run_times": {"this_property": ["r²SCAN+rVV10 single point with band energies, 6 runs (11 atoms, 3×3×3 k-mesh): from 11 s (bands at 35 k-points) to 40 s (bands at 320 k-points) on 16 vCPUs, summing to 3.0 min.", "r²SCAN+rVV10 single point with band energies (11 atoms, 3×3×3 k-mesh, bands at 1 k-point): 13 s on 4 vCPUs (AMD EPYC).", "BoltzTraP2, band interpolation and Boltzmann transport (11 atoms, 5 bands, 578 irreducible k-points): 17 s on 4 vCPUs (AMD EPYC).", "Together these used 51 vCPU-minutes."]}}